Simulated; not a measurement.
{"formula": "TiV14W", "space_group": "Cmmm", "property": "relaxed structure and formation energy", "method": {"name": "r²SCAN", "program": "dft", "known_error": "On magnetic metals in our tests, it missed measured formation enthalpies by 0.08 eV per atom and volumes by 2% on average. Its competing phases and elements may have used any of our builds. Put on one zero, their energies agreed within 0.13 meV per atom in nine of ten, but about one magnetic run in fifty ended in another state."}, "notes": ["A learned potential took the relaxation's first steps, and DFT finished it. No distortion of lower symmetry was looked for, except any that an order of spins or orbitals brings, so the crystal may be unstable against one.", "The values with spin–orbit coupling rest on a further run, with no atom moved and the spins started along c. All the others leave it out.", "The hull is built from a list of measured and predicted phases of these elements, in the same method. Most of those were relaxed by a learned potential and then loosely by DFT, which in a few left the potential's cell as it was.", "In our tests the cohesive energies of 22 transition metals missed by 0.4 eV per atom on average, and a compound carries its elements' errors in proportion.", "The states at the Fermi level are averaged over about 0.1 eV.", "A label such as V1 counts that element's sites, in the structure's order.", "The formation energy is relative to ω-Ti (lower in r²SCAN than its usual form), bcc V and bcc W.", "Our list of phases has no other structure of this formula, so none was compared.", "r²SCAN can give a metal moments that are too large, or that the real one lacks, and can choose the wrong order."], "caution": "Some of these results are doubtful; see the notes after them.", "structure": {"cell": {"a": 6.03, "b": 8.594, "c": 8.465}, "sites": [["Ti", "2a", 0, 0, 0], ["V", "2c", 0.5, 0, 0.5], ["V", "2d", 0, 0, 0.5], ["V", "4e", 0.25, 0.25, 0], ["V", "4f", 0.25, 0.25, 0.5], ["V", "8n", 0, 0.2457, 0.2552], ["V", "8o", 0.2552, 0, 0.2603], ["W", "2b", 0.5, 0, 0]], "relaxed_in": "r²SCAN", "before_relaxation": {"source": "a calculated one from the Alexandria database", "space_group": "Cmmm", "cell": {"a": 6.078, "b": 8.562, "c": 8.532}, "sites": [["Ti", "2a", 0, 0, 0], ["V", "2c", 0.5, 0, 0.5], ["V", "2d", 0, 0, 0.5], ["V", "4e", 0.25, 0.25, 0], ["V", "4f", 0.25, 0.25, 0.5], ["V", "8n", 0, 0.2469, 0.2536], ["V", "8o", 0.2537, 0, 0.2589], ["W", "2b", 0.5, 0, 0]]}}, "values": {"formation_energy_eV_per_atom": 0.005, "energy_above_hull_meV_per_atom": 27, "cohesive_energy_eV_per_atom": 4.87, "band_gap_eV": 0.0, "states_at_fermi_level_per_eV_per_atom": 1.38, "unenhanced_sommerfeld_coefficient_mJ_per_K2_per_mol_of_atoms": 3.25, "density_g_per_cm3": 7.15, "volume_Å3_per_atom": 13.71, "magnetic_order": "ferrimagnetic", "kind_of_order_is_decided_in_this_method": false, "net_moment_μB_per_formula_unit": 1.38, "formation_energy_with_spin_orbit_eV_per_atom": 0.007, "band_gap_with_spin_orbit_eV": 0.0, "states_at_fermi_level_with_spin_orbit_per_eV_per_atom": 1.39, "dimensions_of_bonding": 3, "is_polar": false, "nearest_neighbours_Å": {"V–V": 2.51, "Ti–V": 2.62, "V–W": 2.62}, "neighbours": {"Ti": "12 V (4 at 2.62, 4 at 2.69 and 4 at 3.02 Å) and 2 W at 3.01 Å", "V1, V2 and V4": "14 V (8 at 2.51 to 2.62 and 6 at 2.96 to 3.01 Å)", "V3": "2 Ti at 2.62 Å, 2 W at 2.62 Å and 10 V (4 at 2.63, 2 at 3.01 and 4 at 3.08 Å)", "V5": "12 V (8 at 2.56 to 2.64 and 4 at 2.96 to 3.02 Å), 1 Ti at 3.02 Å and 1 W at 3.07 Å", "V6": "12 V at 2.51 to 3.08 Å, 1 W at 2.65 Å and 1 Ti at 2.69 Å", "W": "12 V (4 at 2.62, 4 at 2.65 and 4 at 3.07 Å) and 2 Ti at 3.01 Å"}, "lowest_mixture_of_other_formulas": [{"formula": "V13W", "space_group": "P2/m", "share_of_atoms": 0.656, "formation_energy_eV_per_atom": -0.022, "structure_is_from": "our own calculations"}, {"formula": "TiV2", "space_group": "I4/mmm", "share_of_atoms": 0.188, "formation_energy_eV_per_atom": -0.016, "structure_is_from": "Alexandria"}, {"formula": "V9W", "space_group": "P2_1/m", "share_of_atoms": 0.156, "formation_energy_eV_per_atom": -0.027, "structure_is_by_analogy": true}], "energy_above_that_mixture_meV_per_atom": 27}, "notes_on_the_results": {"notes": ["The relaxed crystal is itself among the listed phases, one from Alexandria.", "The magnetic order is undecided, since the lowest states are too close to rank with confidence."]}, "run_times": {"relaxation_and_ground_state": ["The learned potential PET-OMat, first guess at the structure, which DFT may not use (16 atoms): 9 s on 4 vCPUs (Intel Xeon).", "r²SCAN single point (16 atoms, 48 k-points, spin-polarised): 7.2 min on 4 vCPUs (AMD EPYC).", "r²SCAN relaxation, 2 runs (16 atoms, spin-polarised, 6 steps): 27 s (180 k-points) and 4.7 min (968 k-points) on 16 vCPUs (AMD EPYC).", "r²SCAN single point (16 atoms, 144 k-points, light settings): 14 s on 4 vCPUs (AMD EPYC).", "r²SCAN single point, 18 runs (16 atoms, spin-polarised): from 12 s (144 k-points, light settings) to 3.5 min (968 k-points) on 16 vCPUs (AMD EPYC), summing to 9.8 min.", "r²SCAN single point with band energies (16 atoms, 968 k-points, bands at 184 k-points, spin-polarised): 65 s on 16 vCPUs (AMD EPYC).", "r²SCAN single point with density of states (16 atoms, 108 k-points, 864-point k-mesh for the density of states, spin-polarised): 30 s on 16 vCPUs (AMD EPYC).", "r²SCAN+SOC single point with density of states (16 atoms, 108 k-points, 864-point k-mesh for the density of states): 1.9 min on 16 vCPUs (AMD EPYC).", "Together these used 5.4 vCPU-hours."]}}